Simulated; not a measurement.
{"property": "formation energy and charge levels of a defect in a 2D semiconductor or insulator", "host": "monolayer PtSe₂ (1T)", "formula": "PtSe2", "defect": "an interstitial of Ni inside the layer", "symbol": "Ni_i", "series": ["Interstitials in monolayer PtSe₂, with what is put in changing", "Monolayers with Ni as an interstitial, with the host changing"], "method": "Plane-wave PAW DFT in our DFT code, on a free-standing monolayer that repeats only in its plane, with no symmetry and no vibrations. r²SCAN+rVV10 made 128 rough relaxations in a cell of 36 sites at one k-point, from different sites, remade bonds, random moves and net spins, and from the lowest neutral shapes among 120 relaxations in the learned potential PET-MAD and in another. r²SCAN+rVV10 relaxed the lowest few at each charge in the main cell of 75 sites at Γ, and HSE06, which has no dispersion here, relaxed the lowest few of those, and each charge's shape at the next. r²SCAN+rVV10 also tried HSE06's lowest. rev-vdW-DF2 relaxed only r²SCAN+rVV10's lowest, or failing that HSE06's. Each of these three functionals has its own lattice, which is held. Forces were brought under 0.025 eV/Å. The charges from −2 to +2 were tried. The screened hybrid is a single point on HSE06's structure. It is r²SCAN with a share of exact exchange that follows the sheet's calculated screening, from 6% at short range to 100% at long range. Spin–orbit coupling is only in the values that name it, which are single points with any moment along the normal. Each listed charge's lowest state in the main cell was tested by our DFT code's search for lower electronic states. A charged cell is corrected to a lone defect by our own form of the dielectric-slab correction (after Komsa and others, Phys. Rev. X 4, 031044), with r²SCAN+rVV10's static polarisabilities and the far atoms' potentials.", "lab_check_and_known_error": "This kind missed its lab check for levels, sites and ionisation energies, and passed it for the type of doping. The levels were measured by tunnelling in Mo and W dichalcogenides on substrates, while these sheets are free, and are themselves uncertain by 0.1 to 0.35 eV. With spin–orbit shifts added, HSE06's one-electron levels missed 21 measured depths by 0.30 eV on average (14% of the gap, against a mark of 10%), mostly by being shallower, and ordered 87% of clearly different pairs rightly. Its charge transition levels missed 12 by 0.29 eV (15%), the screened hybrid's by 0.27 (14%), and both ordered only 55% rightly. HSE06 had the measured type of doping in 24 of 26 cases, and the site, shape or spin in 10 of 14, some of them measured on thicker crystals, and two hosts' ionisation energies missed by 3% on average. Before doubtful measurements were set aside those were 25 of 29, 10 of 15 and, for three hosts, 6%. No formation energy was checked against a measurement. In r²SCAN+rVV10, and mostly in Mo and W dichalcogenides, a cell about twice as large moved formation energies and levels by 0.02 eV on average (under 1% of the mean energy or gap), though a shallow carrier's can move by 0.2. In that functional VASP repeated 49 formation energies to 0.02 eV on average (0.7% of their mean size), and 99 levels to under 0.01 eV (0.3% of the gap). In 59 cases from across this kind, a search with three times the starts found an HSE06 state that was over 0.1 eV lower (4% of a typical gap) at 10 of 195 charges, by up to 0.85 eV, though at none in a Mo or W dichalcogenide.", "definitions": "A defect counts as named while its guests stay near their sites and no other atom leaves its own by most of a bond. Other defects of the same atoms, such as swaps, weren't searched in full. Charge transition levels are thermodynamic, between the lowest shapes and spins found at each charge, and include the weakly screened energy of charging a sheet in vacuum. Of the band gaps, only the screened hybrid's and G₀W₀'s have that energy too, so a level just beyond another method's edge (a negative depth) can be inside a free sheet's gap. The screened hybrid's depths can be a few tenths of an eV too large, as its gap is mostly wider than G₀W₀'s and lacks spin–orbit coupling. A substrate or a dielectric would narrow the gap, and make donors and acceptors shallower. A carrier spreads over the cell if its mean weight on the outer half of the atoms is over 60% of that on all. A charge that is only such a carrier isn't counted, and a method that doesn't hold a charge has no value for its levels. A defect that is positive at mid-gap acts as a donor, and one that is negative as an acceptor, while a neutral one may still be a deep trap. There two charges are given where a level lies within 0.1 eV, and a neutral defect's spread carrier counts as given up. The screening length is 2π times the in-plane polarisability. One-electron levels are Kohn–Sham eigenvalues above that method's valence band, aligned by the far atoms with no charge correction. They're among the ten bands on either side of the last filled one, less those that spread over the cell. Without spin or spin–orbit coupling each holds two electrons. HSE06's solid reservoirs have r²SCAN+rVV10's cells, which are scaled to its own minimum unless they hold layers, chains or molecules. In a limit that is rich in one of the host's elements, the monolayer sets the other's, and no further compound is considered. A method in which the monolayer is unstable against its elements has no such limits. Heights count from the bent sheet, and nearest atoms are in Å from the defect's middle, with z along the normal. Moments are Hirshfeld's. A small v is a vacancy.", "notes": ["HSE06 suits metals poorly, so its formation energies that rest on metallic Pt are less sure, though the levels don't rest on that. In HSE06, r²SCAN+rVV10 and rev-vdW-DF2 that metal has a cohesion of about 4.9, 6.1 and 5.9 eV an atom.", "The functionals differ over magnetic metals, and HSE06 suits them least, so formation energies from metallic Ni are less sure, though the levels don't rest on that. In HSE06, r²SCAN+rVV10 and rev-vdW-DF2 that metal has 0.9, 0.7 and 0.6 μB, and a cohesion of 3.4, 4.8 and 4.9 eV an atom.", "Ni_i(+1) has another spin within 0.05 eV in HSE06, so its spin is undecided.", "Ni_i(-1) has another spin within 0.05 eV in HSE06, so its spin is undecided.", "In HSE06 the level to the charge +2 lies well inside the valence band, and isn't listed.", "In HSE06 the level to the charge -2 lies well inside the conduction band, and isn't listed.", "In HSE06 the charge +1 is stable over less than 0.15 eV, which is within the method's error."], "host_values": {"lattice_constants_Å": {"HSE06": [3.692], "r²SCAN+rVV10": [3.684], "rev-vdW-DF2": [3.719]}, "bonds_in_HSE06_Å": {"Pt–Se": [2.5]}, "band_gap_eV": {"HSE06": 1.98, "screened hybrid": 2.47, "r²SCAN+rVV10": 1.57, "rev-vdW-DF2": 1.3, "r²SCAN+rVV10 with spin–orbit coupling": 1.4, "G₀W₀ from r²SCAN, on HSE06's structure": 2.35}, "valence_band_from_the_vacuum_eV": {"HSE06": -6.13, "screened hybrid": -6.44, "r²SCAN+rVV10": -5.95, "rev-vdW-DF2": -5.86, "r²SCAN+rVV10 with spin–orbit coupling": -5.75}, "static_screening_length_in_r²SCAN+rVV10_Å": 45.9, "formation_energy_eV_per_formula_unit": {"HSE06": -1.55, "r²SCAN+rVV10": -1.06, "rev-vdW-DF2": -0.88}}, "formation_energy_when_neutral_eV": {"from fcc Ni": {"HSE06": 1.51, "r²SCAN+rVV10": 2.01, "rev-vdW-DF2": 2.23}}, "energy_released_as_the_free_neutral_atom_joins_the_sheet_eV": {"HSE06": 1.86, "r²SCAN+rVV10": 2.84, "rev-vdW-DF2": 2.64}, "charge_with_the_Fermi_level_at_mid_gap": {"HSE06": "0", "screened hybrid": "0", "r²SCAN+rVV10": "0", "rev-vdW-DF2": "0"}, "charges_stable_within_the_gap": {"HSE06": [1, 0, -1], "screened hybrid": [1, 0, -1]}, "charge_transition_levels": [{"transition": "(+1/0)", "caution": "Some of these results are doubtful; see the notes after them.", "from_the_vacuum_eV": {"HSE06": -6.13, "screened hybrid": -6.04, "r²SCAN+rVV10": -5.9, "rev-vdW-DF2": -5.78, "r²SCAN+rVV10 with spin–orbit coupling": -5.88}, "above_the_valence_band_eV": {"HSE06": 0.0, "screened hybrid": 0.4, "r²SCAN+rVV10": 0.05, "rev-vdW-DF2": 0.08, "r²SCAN+rVV10 with spin–orbit coupling": -0.13}, "below_the_conduction_band_eV": {"HSE06": 1.97, "screened hybrid": 2.07, "r²SCAN+rVV10": 1.53, "rev-vdW-DF2": 1.23, "r²SCAN+rVV10 with spin–orbit coupling": 1.53}, "notes_on_the_results": {"caution": ["At the charge +1 the same atoms were 0.4 eV lower as another defect, in r²SCAN+rVV10's rough search, which isn't counted."]}}, {"transition": "(0/-1)", "from_the_vacuum_eV": {"HSE06": -4.69, "screened hybrid": -4.72, "r²SCAN+rVV10": -4.68, "rev-vdW-DF2": -4.67, "r²SCAN+rVV10 with spin–orbit coupling": -4.68}, "above_the_valence_band_eV": {"HSE06": 1.44, "screened hybrid": 1.72, "r²SCAN+rVV10": 1.27, "rev-vdW-DF2": 1.2, "r²SCAN+rVV10 with spin–orbit coupling": 1.07}, "below_the_conduction_band_eV": {"HSE06": 0.54, "screened hybrid": 0.75, "r²SCAN+rVV10": 0.3, "rev-vdW-DF2": 0.11, "r²SCAN+rVV10 with spin–orbit coupling": 0.32}}], "agreement_of_the_methods": "HSE06, r²SCAN+rVV10 and rev-vdW-DF2 agree on the sign of the formation energy from the elements, and span 0.72 eV, or 32% of the largest. HSE06, screened hybrid, r²SCAN+rVV10 and rev-vdW-DF2 agree on its charge at mid-gap. From the vacuum, the 4 functionals' (+1/0) levels span 0.35 eV, or 18% of HSE06's gap. From the vacuum, the 4 functionals' (0/-1) levels span 0.05 eV, or 3% of HSE06's gap.", "states": [{"charge": 1, "method": "HSE06", "net_spin_μB": 3, "structure": "One Pt lies 1.38 Å along the normal and 0.22 Å sideways from a site of Pt, with 3 Se at 2.37 Å and 1 Ni at 2.55 Å. From it, that site's other neighbours are 3 Se at 3.44 and 3.88 (×2) Å. One Ni lies 1.14 Å along the normal and 0.13 Å sideways from a site of Pt, with 3 Se at 2.39 and 2.41 (×2) Å and 1 Pt at 2.55 Å.", "largest_moments_μB": ["Ni 1.59", "Pt 0.25", "Se 0.11", "Se 0.09", "Se 0.09", "Se 0.09", "Se 0.09"], "Bader_charges_e": ["Pt -0.05", "Ni +0.74"], "one_electron_levels_in_the_gap_eV": {"HSE06": ["0.11: up, filled, 81% on Se, 17% on Pt", "1.12: up, empty, 55% on Se, 44% on Pt", "0.48: down, empty, 71% on Se, 25% on Pt", "1.20: down, empty, 54% on Se, 45% on Pt", "1.91: down, empty, 46% on Se, 28% on Ni, 26% on Pt", "1.95: down, empty, 42% on Se, 32% on Pt, 26% on Ni"], "r²SCAN+rVV10 with spin–orbit coupling": ["0.26: empty", "0.55: empty", "0.59: empty", "0.73: empty", "0.79: empty"]}, "charge_correction_eV": 0.72, "nearest_atoms": ["Pt -0.16 -0.10 -1.38", "Ni 0.14 0.08 1.15", "Se 1.89 1.09 -1.42", "Se 0.20 -2.44 -1.53", "Se -2.01 1.39 -1.52", "Se -1.92 -1.11 1.39", "Se 2.09 -1.26 1.55", "Se -0.05 2.45 1.55", "Pt 3.66 -0.03 0.04", "Pt 1.81 3.18 0.04", "Pt -3.61 0.07 -0.07", "Pt -1.75 -3.16 -0.07", "Pt -1.85 3.28 0.06", "Pt 1.92 -3.25 0.05"], "next_states_found": [{"higher_by_eV": {"HSE06": 0.02}, "net_spin_μB": 1, "structure": "One Pt lies 1.36 Å along the normal and 0.22 Å sideways from a site of Pt, with 3 Se at 2.37 Å and 1 Ni at 2.56 Å. From it, that site's other neighbours are 3 Se at 3.42 and 3.87 (×2) Å. One Ni lies 1.16 Å along the normal and 0.13 Å sideways from a site of Pt, with 3 Se at 2.39 and 2.41 (×2) Å and 1 Pt at 2.56 Å."}, {"higher_by_eV": {"HSE06": 0.47}, "net_spin_μB": 5, "structure": "One Pt lies 1.65 Å along the normal from a site of Pt, with 3 Se at 2.41 Å and 1 Ni at 2.44 Å. From it, that site's other neighbours are 3 Se at 3.83 Å. One Ni lies 0.79 Å along the normal from a site of Pt, with 3 Se at 2.35 Å and 1 Pt at 2.44 Å."}]}, {"charge": 0, "method": "HSE06", "net_spin_μB": 2, "structure": "One Pt lies 1.33 Å along the normal and 0.31 Å sideways from a site of Pt, with 3 Se at 2.37 (×2) and 2.40 Å and 1 Ni at 2.53 Å. From it, that site's other neighbours are 3 Se at 3.33 and 3.86 (×2) Å. One Ni lies 1.15 Å along the normal and 0.15 Å sideways from a site of Pt, with 3 Se at 2.39 Å and 1 Pt at 2.53 Å.", "largest_moments_μB": ["Ni 1.57", "Pt 0.12", "Se 0.10"], "Bader_charges_e": ["Pt -0.05", "Ni +0.73"], "one_electron_levels_in_the_gap_eV": {"HSE06": ["0.20: up, filled, 79% on Se, 18% on Pt", "1.41: up, empty, 53% on Se, 46% on Pt", "0.22: down, filled, 78% on Se, 18% on Pt", "1.46: down, empty, 53% on Se, 46% on Pt"], "r²SCAN+rVV10 with spin–orbit coupling": ["0.14: filled", "0.18: filled", "0.79: empty", "0.84: empty", "1.09: empty", "1.21: empty"]}, "nearest_atoms": ["Pt -0.22 -0.13 -1.33", "Ni 0.18 0.10 1.15", "Se 0.27 -2.44 -1.50", "Se -1.98 1.45 -1.50", "Se -0.05 2.45 1.53", "Se 2.10 -1.27 1.53", "Se 1.85 1.07 -1.40", "Se -1.89 -1.09 1.37", "Pt -1.72 -3.15 -0.07", "Pt -3.59 0.09 -0.07", "Pt 3.66 -0.03 0.01", "Pt 1.81 3.19 0.01", "Pt -1.85 3.34 0.06", "Pt 1.96 -3.28 0.06", "Se -3.58 -2.06 -1.37"], "next_states_found": [{"higher_by_eV": {"HSE06": 0.31}, "net_spin_μB": 4, "structure": "One Pt lies 1.55 Å along the normal from a site of Pt, with 3 Se at 2.40 Å and 1 Ni at 2.54 Å. From it, that site's other neighbours are 3 Se at 3.72, 3.79 and 3.95 Å. One Ni lies 0.98 Å along the normal and 0.11 Å sideways from a site of Pt, with 3 Se at 2.40 (×2) and 2.42 Å and 1 Pt at 2.54 Å."}]}, {"charge": -1, "method": "HSE06", "net_spin_μB": 3, "structure": "One Pt lies 1.49 Å along the normal and 0.26 Å sideways from a site of Pt, with 3 Se at 2.38 (×2) and 2.44 Å and 1 Ni at 2.51 Å. From it, that site's other neighbours are 3 Se at 3.48 and 3.91 (×2) Å. One Ni lies 0.99 Å along the normal and 0.12 Å sideways from a site of Pt, with 3 Se at 2.40 Å and 1 Pt at 2.51 Å.", "largest_moments_μB": ["Ni 1.57", "Pt 0.55", "Se 0.20", "Se 0.11", "Se 0.06", "Se 0.06"], "Bader_charges_e": ["Pt -0.15", "Ni +0.73"], "one_electron_levels_in_the_gap_eV": {"HSE06": ["0.03: up, filled, 77% on Se, 16% on Pt, 6% on Ni", "0.43: up, filled, 69% on Se, 29% on Pt", "0.83: up, filled, 58% on Se, 41% on Pt", "0.50: down, filled, 67% on Se, 30% on Pt", "1.84: down, empty, 53% on Se, 47% on Pt"], "r²SCAN+rVV10 with spin–orbit coupling": ["0.09 (×2): filled", "0.33: filled", "0.42: filled", "0.69: filled", "1.16: empty", "1.26: empty", "1.39: empty"]}, "charge_correction_eV": 0.77, "nearest_atoms": ["Pt -0.19 -0.11 -1.50", "Ni 0.15 0.08 0.99", "Se -2.05 1.38 -1.53", "Se 0.17 -2.46 -1.53", "Se 2.07 -1.26 1.48", "Se -0.06 2.42 1.48", "Se -1.91 -1.10 1.36", "Se 1.93 1.11 -1.37", "Pt 1.83 3.21 0.03", "Pt 3.69 -0.02 0.03", "Pt -1.75 -3.17 -0.05", "Pt -3.63 0.07 -0.05", "Pt -1.86 3.31 0.02", "Pt 1.93 -3.26 0.02"], "next_states_found": [{"higher_by_eV": {"HSE06": 0.03}, "net_spin_μB": 1, "structure": "One Pt lies 1.50 Å along the normal and 0.24 Å sideways from a site of Pt, with 3 Se at 2.38 (×2) and 2.44 Å and 1 Ni at 2.51 Å. From it, that site's other neighbours are 3 Se at 3.51 and 3.90 (×2) Å. One Ni lies 0.98 Å along the normal and 0.11 Å sideways from a site of Pt, with 3 Se at 2.40 Å and 1 Pt at 2.51 Å."}]}], "lowest_neutral_shapes_of_the_search": [{"method": "r²SCAN+rVV10, roughly, in the small cell", "above_the_lowest_eV": 0.0, "net_spin_μB": 2, "structure": "One Pt lies 1.33 Å along the normal and 0.29 Å sideways from a site of Pt, with 3 Se at 2.37 (×2) and 2.40 Å and 1 Ni at 2.50 Å. From it, that site's other neighbours are 3 Se at 3.34, 3.73 and 3.84 Å. One Ni lies 1.12 Å along the normal and 0.16 Å sideways from a site of Pt, with 3 Se at 2.33 (×2) and 2.35 Å and 1 Pt at 2.50 Å."}, {"method": "r²SCAN+rVV10, roughly, in the small cell", "above_the_lowest_eV": 0.24, "net_spin_μB": 4, "structure": "One Pt lies 1.48 Å along the normal and 0.06 Å sideways from a site of Pt, with 3 Se at 2.39 Å and 1 Ni at 2.50 Å. From it, that site's other neighbours are 3 Se at 3.64, 3.68 and 3.87 Å. One Ni lies 1.02 Å along the normal and 0.10 Å sideways from a site of Pt, with 3 Se at 2.33 (×2) and 2.36 Å and 1 Pt at 2.50 Å."}, {"method": "r²SCAN+rVV10, roughly, in the small cell", "above_the_lowest_eV": 0.39, "net_spin_μB": 2, "structure": "One Ni lies 0.93 Å from the sheet's middle plane, in a hollow, with 4 Se at 2.29 (×2), 2.52 and 2.89 Å and 3 Pt at 2.48 and 2.70 (×2) Å. Of the host's atoms, these have drawn apart: Pt–Se from 2.51 to 3.65 Å and Pt–Se from 2.51 to 3.67 Å. The sheet bends by 0.2 Å across the cell."}, {"method": "r²SCAN+rVV10, roughly, in the small cell", "above_the_lowest_eV": 0.47, "net_spin_μB": 2, "structure": "One Pt lies 1.84 Å along the normal and 0.54 Å sideways from a site of Pt, with 3 Se at 2.38 (×2) and 2.56 Å and 1 Ni at 2.41 Å. From it, that site's other neighbours are 3 Se at 3.50 and 4.13 (×2) Å. One Ni lies 0.45 Å along the normal and 0.16 Å sideways from a site of Pt, with 4 Se at 2.36 Å and 1 Pt at 2.41 Å."}], "run_times": ["r²SCAN+rVV10 single point in our DFT code (36 atoms): 16 s on 4 vCPUs (AMD EPYC).", "r²SCAN+rVV10 rough relaxations of the search, up to eight in turn, in our DFT code, 26 runs (37 atoms): 77 to 4,017 s each on 4 vCPUs (AMD EPYC, AMD EPYC 9755, Intel Xeon).", "relaxations with a learned potential, and not DFT (37 atoms): 6 s on one shared H100.", "relaxations with the learned potential PET-MAD, and not DFT (37 atoms): 69 s on 16 vCPUs (Intel Xeon).", "r²SCAN+rVV10 single point in our DFT code, 7 runs (75 to 76 atoms): 33 to 184 s each on 16 vCPUs (AMD EPYC, AMD EPYC 9755, Intel Xeon Platinum 8488C).", "r²SCAN+rVV10 relaxation in our DFT code, 21 runs (76 atoms): 139 to 1,224 s each on 16 vCPUs (AMD EPYC, AMD EPYC 9755, Intel Xeon, Intel Xeon 6975P-C).", "HSE06 single point in our DFT code (75 atoms): 15 s on one H200.", "HSE06 relaxation in our DFT code, 20 runs (76 atoms): 17 to 40 s each on one H100.", "HSE06 search for a lower electronic state in our DFT code, 6 runs (76 atoms): 40 to 61 s each on one H100.", "r²SCAN+rVV10 search for a lower electronic state in our DFT code, 7 runs (76 atoms): 382 to 564 s each on 16 vCPUs (AMD EPYC 9755, Intel Xeon 6975P-C, Intel Xeon Platinum 8488C).", "screened hybrid single point in our DFT code (75 atoms): 23 s on one H200.", "screened hybrid single point with a search for a lower electronic state in our DFT code, 5 runs (76 atoms): 112 to 127 s each on one H100.", "rev-vdW-DF2 single point in our DFT code (75 atoms): 21 s on 16 vCPUs (AMD EPYC).", "rev-vdW-DF2 relaxation with a search for a lower electronic state in our DFT code, 5 runs (76 atoms): 229 to 277 s each on 16 vCPUs (AMD EPYC 9755, Intel Xeon 6975P-C, Intel Xeon Platinum 8488C).", "r²SCAN+rVV10 spin–orbit single point in our DFT code (75 atoms): 12 s on one H100.", "r²SCAN+rVV10 spin–orbit single point with a search for a lower electronic state in our DFT code, 5 runs (76 atoms): 34 to 40 s each on one H100."]}